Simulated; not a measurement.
{"formula": "YRh3Ge2", "space_group": "Imma", "property": "relaxed structure and formation energy", "method": {"name": "r²SCAN", "program": "dft", "known_error": "On alloys and other crystals with few anions or none in our tests, it missed measured formation enthalpies by 0.05 eV per atom and volumes by 1.5% on average. Its competing phases and elements may have used any of our builds. Put on one zero, their energies agreed within 0.13 meV per atom in nine of ten, but about one magnetic run in fifty ended in another state."}, "notes": ["A learned potential took the relaxation's first steps, and DFT finished it. No distortion of lower symmetry was looked for, except any that an order of spins or orbitals brings, so the crystal may be unstable against one.", "The hull is built from a list of measured and predicted phases of these elements, in the same method. Most of those were relaxed by a learned potential and then loosely by DFT, which in a few left the potential's cell as it was.", "In our tests the cohesive energies of 22 transition metals missed by 0.4 eV per atom on average, and a compound carries its elements' errors in proportion.", "The states at the Fermi level are averaged over about 0.1 eV.", "A label such as Rh1 counts that element's sites, in the structure's order.", "The formation energy is relative to hcp Y (ferromagnetic in r²SCAN, unlike the real metal; the moments lower that metal by about 40 meV per Y atom), fcc Rh and diamond Ge.", "Our list of phases has no other structure of this formula, so none was compared."], "structure": {"cell": {"a": 7.392, "b": 9.67, "c": 5.605}, "sites": [["Y", "4e", 0, 0.25, 0.7025], ["Rh", "4c", 0.25, 0.25, 0.25], ["Rh", "8f", 0.2826, 0, 0], ["Ge", "8h", 0, 0.0807, 0.2004]], "relaxed_in": "r²SCAN", "before_relaxation": {"source": "a guess, made by putting other elements into another crystal's structure, and relaxing or resizing it with learned potentials", "space_group": "Imma", "cell": {"a": 7.39, "b": 9.693, "c": 5.602}, "sites": [["Y", "4e", 0, 0.25, 0.7107], ["Rh", "4c", 0.25, 0.25, 0.25], ["Rh", "8f", 0.2777, 0, 0], ["Ge", "8h", 0, 0.0819, 0.2076]]}}, "values": {"formation_energy_eV_per_atom": -0.883, "energy_above_hull_meV_per_atom": 0, "cohesive_energy_eV_per_atom": 5.58, "band_gap_eV": 0.0, "states_at_fermi_level_per_eV_per_atom": 0.15, "unenhanced_sommerfeld_coefficient_mJ_per_K2_per_mol_of_atoms": 0.35, "density_g_per_cm3": 9.0, "volume_Å3_per_atom": 16.7, "magnetic_order": "none", "dimensions_of_bonding": 3, "is_polar": false, "nearest_neighbours_Å": {"Rh–Ge": 2.45, "Y–Rh": 3.12}, "neighbours": {"Y": "12 Rh (6 at 3.12 to 3.14 and 6 at 3.58 to 3.60 Å), 6 Ge (4 at 3.24 and 2 at 3.26 Å) and 2 Y at 3.73 Å", "Rh1": "4 Ge at 2.48 Å, 4 Rh at 2.80 Å and 4 Y (2 at 3.14 and 2 at 3.58 Å)", "Rh2": "4 Ge (2 at 2.45 and 2 at 2.50 Å), 4 Rh (2 at 2.80 and 2 at 2.84 Å) and 4 Y (2 at 3.12 and 2 at 3.60 Å) [1 more Rh at 3.21 Å]", "Ge": "6 Rh (2 at 2.45, 2 at 2.48 and 2 at 2.50 Å), 1 Ge at 2.74 Å and 3 Y (2 at 3.24 and 1 at 3.26 Å)"}, "lowest_mixture_of_other_formulas": [{"formula": "YRh6Ge4", "space_group": "P-6m2", "share_of_atoms": 0.423, "formation_energy_eV_per_atom": -0.78, "structure_is_by_analogy": true}, {"formula": "Y3Rh7Ge4", "space_group": "C2/m", "share_of_atoms": 0.359, "formation_energy_eV_per_atom": -0.919, "structure_is_from": "Alexandria"}, {"formula": "Y4Rh7Ge6", "space_group": "Im-3m", "share_of_atoms": 0.218, "formation_energy_eV_per_atom": -1.001, "structure_is_by_analogy": true}], "energy_above_that_mixture_meV_per_atom": -5}, "notes_on_the_results": {"notes": ["The relaxed crystal is itself among the listed phases, one built by analogy with a form of YRh₃Si₂.", "No lower state came from starting with parallel spins.", "It has no gap, as the valence and conduction bands overlap, by at least 0.61 eV."]}, "run_times": {"relaxation_and_ground_state": ["The learned potential PET-MAD, first guess at the structure, which DFT may not use (12 atoms): 13 s on 4 vCPUs (AMD EPYC).", "r²SCAN single point, 4 runs (12 atoms): from 13 s (160 k-points, light settings) to 24 s (160 k-points, spin-polarised, light settings) on 4 vCPUs (Intel Xeon), summing to 75 s.", "r²SCAN single point (12 atoms, 576 k-points): 13 s on 16 vCPUs (Intel Xeon).", "r²SCAN relaxation (12 atoms, 192 k-points, 6 steps): 10 s on 16 vCPUs (Intel Xeon).", "r²SCAN single point with band energies, 2 runs (12 atoms, 240 k-points): 31 s (bands at 188 k-points) and 50 s (bands at 597 k-points) on 16 vCPUs (Intel Xeon).", "r²SCAN single point with band energies, 2 runs (12 atoms, 240 k-points): 18 s (bands at 8 k-points) and 23 s (bands at 23 k-points) on 4 vCPUs (Intel Xeon).", "Together these used 36 vCPU-minutes."]}}